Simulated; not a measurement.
{"material": "Fm-3m LaS(100) on Pm-3m ZrIr₃(100)", "family": "joints between two conductors", "design": {"substrate": "ZrIr3", "film": "LaS", "fit": 1}, "method": "One abrupt interface between two stoichiometric slabs in vacuum, at 0 K, with the film strained to the substrate. Indices are on the axes of each space group's standard setting. Each crystal was relaxed beforehand in r²SCAN+rVV10 in VASP. The learned potential PET-MAD ranked its faces and endings, and with D3 chose the arrangement, and but for magnetic metals and some other magnets set the film's thinning and inner displacements and each slab's far face, which DFT holds as they are. r²SCAN+rVV10 in our DFT code (PAW, 480 eV, dipole correction) relaxed up to 6 Å on each side of the interface, and the same atoms of each slab alone, for up to three pairs of endings. The values are those of the pair with the highest work of separation less the cost of its two cuts, which is the potential's less what the bare slabs gain in DFT.", "check_against_measurements": {"summary": "The works were compared with published values for 30 pairs. The 6 pairs of solid elements, whose values rest on estimated surface energies, were 0.27 J/m² off (root mean square), but the 24 of a metal on a carbide, nitride or boride, mostly measured as liquid drops and then raised by 28% (the median by which the solid metals' calculated surface energies exceed their liquids' measured surface tensions), were 1.3 J/m² too high on average, and their differences hardly beat predicting none (1.15 against 1.26 J/m²). The work functions of 41 faces, nearly all of elements, were 0.31 eV off, and 0.11 eV too low on average. Works between other compounds, and the distance, are unchecked. About a fifth of the library was added after this comparison: most of its magnets, ordered alloys and semimetals, every crystal of over 24 atoms, and those with Pr, Nd or a noble gas.", "properties": {"work of separation": {"bar": "missed, with an error in a change of 1.18 J/m², against a bar of 0.45 and 1.44 for predicting no change", "least_change_taken_as_resolved": "1.45 J/m²"}, "contact potential": {"bar": "missed, with an error in a change of 0.41 eV, against a bar of 0.30 and 0.82 for predicting no change", "least_change_taken_as_resolved": "0.45 eV"}}}, "warnings": ["Nothing tests how far the two crystals would react in time, or whether this interface could be grown. Other faces, endings or oxygen contents can give very different values."], "substrate": {"formula": "ZrIr3", "space_group": "Pm-3m", "lattice_lengths_A": [3.943, 3.943, 3.943], "face": "(100)", "cells_in_the_ending": 1, "outer_planes_before_relaxing": "Ir₂, ZrIr at 2.0 Å", "on_the_relaxed_bare_face": "each element's outermost atom lies at a depth of 0.0 Å for Ir and 1.9 Å for Zr", "bare_work_function_eV": 5.16}, "film": {"formula": "LaS", "space_group": "Fm-3m", "lattice_lengths_A": [5.866, 5.866, 5.866], "face": "(100)", "cells_in_the_ending": 1, "outer_planes_before_relaxing": "LaS, LaS at 2.9 Å", "on_the_relaxed_bare_face": "each element's outermost atom lies at a depth of 0.0 Å for S and 0.3 Å for La", "note": "The lattice lengths are the unstrained crystal's, and the bare levels the strained film's.", "bare_work_function_eV": 2.21}, "fit": "1 cell of LaS(100) on 1 of ZrIr₃(100), with [01-1] along [010], in 15.5 Å² and 20 atoms; the film is strained by −4.9% and −4.9% in the plane and +1.2% along its normal", "values": {"work_of_separation_J_per_m2": 3.55, "shortest_distance_across_A": 3.02, "contact_potential_eV": -2.95}, "standard_errors": {}, "definitions": {"work_of_separation_J_per_m2": "The energy to part the interface into two relaxed slabs, with the film still strained.", "shortest_distance_across_A": "The shortest distance between an atom of the substrate and one of the film.", "contact_potential_eV": "The film's work function less the substrate's, on the bare faces that join."}, "search": ["the learned potential PET-MAD, with D3's dispersion, relaxed 32 placings of 2 pairs of endings, and has a work of separation of 3.46 J/m² for this one", "ZrIr₃ ends, before relaxing and in one cell of its face, in Ir₂, ZrIr at 2.0 Å", "LaS ends, before relaxing and in one cell of its face, in LaS, LaS at 2.9 Å"], "other_endings": ["in the same DFT with ZrIr₃ ending in ZrIr, Ir₂ at 2.0 Å, which ranks 0.65 J/m² behind: contact potential −2.58 eV and work of separation 2.92 J/m², with a bare work function of 4.79 eV for ZrIr₃ and La–Ir nearest across (its joined cell's furthest atom, of La, moved 0.31 Å)"], "bonding": "shortest distance across 3.02 Å (La–Ir, the film's atom first); contacts within 1.17 times their covalent radii and 0.7 Å of both atoms' shortest: La–Ir 25.7 per nm² at 3.02 Å", "structure": {"cell_A": [[3.943, 0.0, 0.0], [0.0, 3.943, 0.0], [0.0, 0.0, 35.84]], "symbols": "Zr Ir Ir Ir Zr Ir Ir Ir Zr Ir Ir Ir La S La S La S La S", "substrate_atoms": 12, "positions_from_the_learned_potential_A": [[0.0, 3.94, 6.84], [1.97, 1.97, 6.89], [0.0, 1.97, 8.78], [1.97, 3.94, 8.78], [3.94, 0.0, 10.8], [1.97, 1.97, 10.76], [0.0, 1.97, 12.74], [1.97, 3.94, 12.74], [3.94, 0.0, 14.69], [1.97, 1.97, 14.74], [0.0, 1.97, 16.61], [1.97, 3.94, 16.61], [1.97, 1.97, 28.7], [3.94, 0.0, 29.0], [3.94, 0.0, 25.85], [1.97, 1.97, 25.85], [1.97, 1.98, 22.76], [3.94, 0.0, 22.89], [3.93, 0.0, 18.9], [1.96, 1.98, 19.97]], "relaxed_positions_A": [[0.0, 3.94, 6.84], [1.97, 1.97, 6.89], [0.0, 1.97, 8.78], [1.97, 3.94, 8.78], [3.94, 0.0, 10.8], [1.97, 1.97, 10.76], [-0.0, 1.97, 12.73], [1.97, 3.94, 12.73], [3.94, 0.0, 14.67], [1.97, 1.97, 14.74], [0.0, 1.97, 16.64], [1.97, 3.94, 16.64], [1.97, 1.98, 28.73], [3.94, 0.01, 29.04], [3.94, 0.0, 25.88], [1.97, 1.98, 25.88], [1.97, 1.98, 22.84], [3.94, 0.0, 22.94], [3.93, 0.0, 18.92], [1.96, 1.98, 20.05]], "largest_force_eV_per_A": 0.016}, "run_times": ["structure search with the learned potential PET-MAD and D3 (20 atoms): 121 s on 16 vCPUs (AMD EPYC).", "r²SCAN+rVV10 relaxation of a slab in our DFT code, 5 runs (8 to 20 atoms): 14 to 57 s each on 16 vCPUs (AMD EPYC, Intel Xeon).", "r²SCAN+rVV10 single point of a slab in our DFT code, 5 runs (8 to 20 atoms): 12 to 46 s each on 16 vCPUs (AMD EPYC, Intel Xeon)."]}